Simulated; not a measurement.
{"material": "amorphous SiO₂/largely crystalline HfO₂ with an oxide layer of 50% Gd and 50% Sm", "family": "dipole layers between amorphous silica and largely crystalline hafnia", "design": {"dopant": "Sm", "codopant": "Gd", "share": 50}, "added_cations_1e14_per_cm2": {"Gd": 3.63, "Sm": 3.63}, "method": "Learned potentials made this structure. NEP89 quenched the two films, and PET-MAD relaxed them, and then, with every mass set to 25 u, melted the middle of the stack at 5000 K, held it at 3200 K for 4.5 ps, cooled it to 1400 K in 9 ps and then to 100 K, and relaxed it. r²SCAN in VASP at 420 eV (PAW, Γ point, dipole correction) then relaxed it for up to 12 steps, towards 0.12 eV/Å. Atoms tagged 0 stayed where the potentials put them, and those tagged 2 moved as one body. A threshold shift is the vacuum step of a blank, which is the same stack with a layer of HfO₂, less this stack's. The learned potential is poor for open 4f shells, so it melted Y in place of Gd, and only the DFT relaxation tells the two apart. There Gd is trivalent, with its 4f electrons held in the core, so their levels are left out of the gap. The learned potential is poor for open 4f shells, so it melted Y in place of Sm, and only the DFT relaxation tells the two apart. There Sm is trivalent, with its 4f electrons held in the core, so their levels are left out of the gap. Our DFT code has no PAW file of Eu, Gd or Yb with 4f in the core, so VASP calculated these cells. The undoped ones are our DFT code's.", "check_against_measurements": "This method missed its check: for six elements, differences between mean shifts were 0.32 V off, where 0.25 was allowed and predicting no change gives 0.44. That supports a large change's direction, and not its size. The other quantities are unchecked. Measured with Gd alone, in other stacks: about −0.35 V from a cap of unknown dose, though +0.11 V without the gate's silicon overlayer (Caraveo-Frescas et al., Applied Physics Letters, 2012). No measured shift was compared for Sm.", "limits": "There is no silicon channel, gate metal or fixed charge, and the layer was put at the interface by hand. The potentials have no explicit long-range electrostatics. PET-MAD's energies favour large dipoles more than r²SCAN's do, so it probably exaggerates differences between layers. The slab's free faces can set its gap. The melt's height is fixed by an assumed volume for each oxide, which the added thickness mostly repeats.", "note": "This is one small glass. Its step scatters from glass to glass by 0.6 to 1.2 V, depending on the layer, so only the mean of many is a prediction. A state's shares are of its weight inside VASP's PAW spheres, and another division would give other shares.", "caution": "Some of these results are doubtful; see the notes after them.", "zero_of_the_shifts": "The blank only adds HfO₂ to HfO₂, which should shift nothing, yet its vacuum step lies 0.26 ± 0.05 V from that of the stack with no layer, for an unknown cause. So the zero of these shifts is unsure by about that much, and those from the blank were mostly more negative than the measured ones.", "threshold_shift_of_all_cells_V": {"mean": -0.564, "standard_error": 0.083, "cells": 127, "mean_from_the_stack_with_no_layer": -0.296}, "r2SCAN": {"vacuum_step_hafnia_less_silica_eV": -0.409, "slab_gap_eV": 4.19, "highest_filled_state_shares": {"O": 0.91, "Si": 0.0, "Hf": 0.03, "Sm": 0.01, "Gd": 0.05}, "lowest_empty_state_shares": {"O": 0.37, "Si": 0.2, "Hf": 0.26, "Sm": 0.02, "Gd": 0.15}, "threshold_shift_V": -1.42, "largest_force_left_eV_per_angstrom": 0.226, "dopants": {"Gd": {"effective_coordination_number": 4.96, "oxygen_bond_angstrom": 2.275, "share_of_its_oxygens_on_Si": 0.41, "share_of_its_oxygens_on_Hf": 0.59}, "Sm": {"effective_coordination_number": 5.35, "oxygen_bond_angstrom": 2.336, "share_of_its_oxygens_on_Si": 0.24, "share_of_its_oxygens_on_Hf": 0.76}}, "Si_O_Si_bridges": 44, "oxygens_on_one_Si": 8, "O_O_bonds": 0}, "structure_from_the_learned_potentials": {"cell_angstrom": [10.5, 10.5, 29.0], "elements": "O O Si O O Si O O O O Si Si O Si O O Si Si Si O Si O O O Si Si O O O O Si Si O O O O Si O O O O O Si O Si Si O Si O O O O Si O O O O O O O O Si O Si Si Si O O Si O O O O O Hf O O O O O O Hf Hf Hf Hf O Hf Hf O O O O O O O Hf O Hf O O O O O O Hf O Hf Hf O O Hf O Hf O O O O O Hf Hf Hf O O Hf O O O Hf O O O Hf Hf O O Hf O O O O Hf Hf O O Sm Sm O Gd O Sm O O O Sm Gd O O O O O Gd O Gd O", "tags": "10011100110111100111001010010100011010000001010000110001011001111111010121122121211112211111222221211221122211222122111111112222111221221211222211111111111111111111", "positions_angstrom": [[9.847, 4.956, 11.475], [4.109, 6.675, 7.306], [1.584, 4.051, 7.829], [9.053, 8.52, 11.884], [7.168, 5.094, 11.198], [0.743, 4.157, 11.024], [2.352, 7.379, 5.552], [8.678, 5.124, 7.446], [3.532, 2.067, 9.948], [8.321, 3.746, 9.408], [1.629, 8.667, 6.273], [8.42, 4.561, 12.222], [8.745, 9.283, 14.402], [1.274, 9.172, 9.331], [5.389, 9.201, 12.382], [1.655, 8.47, 7.899], [7.398, 9.168, 8.362], [2.118, 8.77, 12.231], [9.07, 9.651, 10.731], [7.049, 5.39, 16.474], [3.836, 0.393, 6.13], [2.869, 3.189, 7.361], [3.028, 7.659, 12.905], [0.127, 3.354, 7.665], [3.153, 4.087, 12.872], [7.943, 5.652, 6.082], [7.91, 9.407, 5.262], [10.208, 9.359, 9.618], [6.96, 10.434, 7.442], [1.85, 8.399, 10.649], [5.672, 6.67, 7.725], [6.789, 10.482, 5.821], [5.194, 10.15, 5.58], [1.877, 0.174, 9.245], [0.771, 9.096, 13.11], [5.534, 3.272, 6.487], [9.756, 8.453, 13.376], [0.074, 8.82, 5.785], [6.182, 8.06, 8.421], [6.534, 6.389, 6.394], [7.602, 4.289, 5.209], [2.514, 9.981, 5.879], [3.943, 3.288, 6.131], [4.342, 10.081, 10.052], [9.007, 8.393, 5.988], [4.48, 10.285, 11.66], [3.984, 0.674, 7.736], [2.973, 6.073, 6.3], [8.116, 2.613, 7.112], [3.692, 1.853, 5.377], [0.412, 2.588, 11.377], [1.395, 4.332, 9.506], [9.042, 3.619, 7.96], [3.614, 4.779, 5.477], [7.008, 1.477, 5.176], [4.322, 3.852, 11.743], [8.846, 6.849, 5.435], [1.874, 4.664, 12.064], [8.512, 2.925, 12.422], [8.65, 8.45, 7.586], [5.913, 5.393, 8.693], [3.416, 0.63, 9.214], [9.22, 0.601, 11.4], [9.754, 1.851, 12.275], [4.748, 2.561, 10.893], [6.828, 4.406, 9.728], [9.758, 7.001, 14.01], [5.949, 3.066, 9.952], [7.038, 2.917, 5.946], [7.699, 9.604, 9.871], [1.665, 5.462, 7.051], [5.084, 1.302, 11.893], [0.618, 6.024, 23.817], [7.881, 5.009, 13.711], [2.949, 4.36, 19.759], [8.258, 7.766, 21.808], [5.538, 0.77, 22.003], [1.764, 6.109, 19.463], [8.303, 2.514, 23.763], [4.234, 9.477, 20.205], [0.613, 2.524, 23.822], [9.15, 0.546, 15.49], [3.089, 7.798, 19.709], [0.531, 6.137, 17.924], [5.6, 5.711, 17.893], [0.611, 9.527, 23.824], [7.011, 4.265, 23.39], [8.418, 7.769, 19.679], [7.164, 9.337, 19.54], [5.786, 9.25, 16.625], [9.584, 7.668, 17.938], [9.292, 2.458, 16.288], [8.259, 4.263, 21.805], [8.303, 9.511, 23.769], [5.538, 4.27, 22.0], [1.76, 7.776, 23.394], [0.288, 0.772, 22.006], [5.504, 9.766, 18.508], [3.008, 7.781, 21.808], [6.685, 1.116, 18.631], [0.296, 0.925, 18.507], [8.258, 0.762, 21.81], [5.538, 7.773, 22.002], [9.03, 2.514, 20.008], [5.213, 2.44, 18.258], [0.286, 7.775, 22.008], [4.423, 2.521, 22.289], [7.009, 7.766, 23.393], [5.356, 2.918, 16.281], [3.715, 9.984, 14.955], [1.758, 0.775, 23.398], [8.308, 6.01, 23.763], [9.674, 2.52, 22.292], [9.671, 4.518, 18.105], [5.862, 2.518, 23.817], [3.054, 9.526, 23.768], [1.56, 3.044, 19.244], [4.483, 7.809, 18.26], [8.33, 4.408, 19.602], [0.303, 9.419, 17.74], [0.467, 2.853, 17.481], [7.098, 6.394, 19.14], [4.05, 4.244, 18.088], [8.578, 0.599, 19.333], [3.009, 4.273, 21.804], [3.059, 6.025, 23.758], [3.056, 2.528, 23.766], [9.676, 6.019, 22.291], [4.244, 6.006, 20.174], [1.585, 7.726, 17.084], [6.568, 3.926, 18.765], [9.672, 9.522, 22.295], [7.007, 0.765, 23.395], [4.133, 2.611, 20.13], [5.865, 6.019, 23.814], [4.426, 6.022, 22.286], [9.492, 6.046, 20.213], [0.288, 4.27, 22.006], [9.627, 9.499, 20.1], [1.781, 9.272, 19.182], [1.763, 4.273, 23.392], [4.421, 9.522, 22.293], [5.861, 9.518, 23.821], [3.009, 0.779, 21.811], [3.651, 8.072, 16.162], [5.896, 9.962, 14.578], [2.854, 2.827, 13.824], [4.977, 6.876, 12.808], [2.911, 10.243, 12.241], [2.408, 0.886, 19.621], [4.077, 0.732, 18.15], [0.573, 10.225, 15.929], [1.383, 4.73, 16.818], [2.042, 0.842, 14.593], [7.36, 3.358, 15.456], [6.056, 7.646, 14.394], [7.316, 1.163, 14.911], [8.843, 10.288, 17.397], [1.959, 2.22, 16.341], [3.846, 5.19, 13.83], [3.346, 4.087, 15.848], [10.27, 1.342, 13.733], [7.904, 6.868, 15.126], [4.356, 6.059, 16.321]]}, "structure_after_r2SCAN": {"cell_angstrom": [10.5, 10.5, 29.0], "elements": "O O Si O O Si O O O O Si Si O Si O O Si Si Si O Si O O O Si Si O O O O Si Si O O O O Si O O O O O Si O Si Si O Si O O O O Si O O O O O O O O Si O Si Si Si O O Si O O O O O Hf O O O O O O Hf Hf Hf Hf O Hf Hf O O O O O O O Hf O Hf O O O O O O Hf O Hf Hf O O Hf O Hf O O O O O Hf Hf Hf O O Hf O O O Hf O O O Hf Hf O O Hf O O O O Hf Hf O O Sm Sm O Gd O Sm O O O Sm Gd O O O O O Gd O Gd O", "tags": "10011100110111100111001010010100011010000001010000110001011001111111010121122121211112211111222221211221122211222122111111112222111221221211222211111111111111111111", "positions_angstrom": [[9.947, 5.098, 11.35], [4.109, 6.675, 7.306], [1.584, 4.051, 7.829], [9.209, 8.583, 11.829], [7.233, 5.164, 11.137], [0.848, 4.291, 10.964], [2.352, 7.379, 5.552], [8.678, 5.124, 7.446], [3.568, 2.113, 9.933], [8.365, 3.757, 9.413], [1.629, 8.667, 6.273], [8.556, 4.691, 12.146], [9.075, 9.465, 14.246], [1.349, 9.181, 9.328], [5.752, 9.3, 12.153], [1.655, 8.47, 7.899], [7.398, 9.168, 8.362], [2.39, 8.756, 12.125], [9.156, 9.724, 10.69], [7.662, 5.564, 16.431], [3.836, 0.393, 6.13], [2.869, 3.189, 7.361], [3.423, 7.735, 12.756], [0.127, 3.354, 7.665], [3.316, 4.328, 12.741], [7.943, 5.652, 6.082], [7.91, 9.407, 5.262], [10.29, 9.395, 9.589], [6.96, 10.434, 7.442], [2.028, 8.383, 10.567], [5.672, 6.67, 7.725], [6.789, 10.482, 5.821], [5.194, 10.15, 5.58], [1.947, 0.185, 9.277], [1.032, 9.057, 12.962], [5.534, 3.272, 6.487], [10.009, 8.507, 13.277], [0.074, 8.82, 5.785], [6.182, 8.06, 8.421], [6.534, 6.389, 6.394], [7.602, 4.289, 5.209], [2.514, 9.981, 5.879], [3.943, 3.288, 6.131], [4.505, 10.164, 9.974], [9.007, 8.393, 5.988], [4.716, 10.342, 11.573], [3.984, 0.674, 7.736], [2.973, 6.073, 6.3], [8.116, 2.613, 7.112], [3.692, 1.853, 5.377], [0.525, 2.715, 11.235], [1.482, 4.422, 9.452], [9.042, 3.619, 7.96], [3.614, 4.779, 5.477], [7.008, 1.477, 5.176], [4.402, 4.011, 11.545], [8.846, 6.849, 5.435], [1.969, 4.84, 11.999], [8.722, 3.061, 12.42], [8.65, 8.45, 7.586], [5.913, 5.393, 8.693], [3.47, 0.666, 9.225], [9.307, 0.704, 11.318], [9.929, 1.945, 12.175], [4.806, 2.637, 10.832], [6.869, 4.421, 9.703], [9.959, 7.101, 13.993], [6.028, 3.057, 9.878], [7.038, 2.917, 5.946], [7.771, 9.627, 9.848], [1.665, 5.462, 7.051], [5.195, 1.405, 11.851], [1.417, 6.129, 23.45], [8.049, 5.235, 13.577], [3.563, 4.446, 19.445], [9.057, 7.87, 21.441], [6.336, 0.875, 21.636], [2.503, 6.233, 19.198], [9.101, 2.618, 23.396], [4.979, 9.564, 19.843], [1.411, 2.629, 23.455], [9.649, 0.674, 15.346], [3.819, 7.905, 19.367], [1.108, 6.216, 17.77], [6.16, 5.775, 17.81], [1.41, 9.632, 23.457], [7.809, 4.369, 23.023], [9.06, 7.865, 19.373], [7.828, 9.424, 19.309], [6.828, 9.18, 16.322], [10.13, 7.738, 17.615], [9.936, 2.533, 16.125], [9.057, 4.367, 21.438], [9.101, 9.615, 23.402], [6.336, 4.374, 21.633], [2.559, 7.88, 23.028], [1.086, 0.877, 21.639], [6.268, 9.825, 18.136], [3.807, 7.886, 21.441], [7.411, 1.189, 18.331], [0.906, 0.975, 18.254], [9.057, 0.866, 21.443], [6.336, 7.878, 21.635], [9.747, 2.644, 19.638], [5.925, 2.496, 17.988], [1.084, 7.879, 21.641], [5.221, 2.625, 21.922], [7.807, 7.87, 23.026], [5.991, 3.023, 16.029], [4.31, 10.139, 14.816], [2.557, 0.879, 23.031], [9.106, 6.114, 23.396], [10.472, 2.624, 21.925], [10.25, 4.621, 17.776], [6.66, 2.623, 23.45], [3.852, 9.631, 23.401], [2.165, 3.122, 19.103], [5.16, 7.941, 17.875], [8.981, 4.541, 19.294], [0.884, 9.449, 17.473], [1.051, 2.934, 17.35], [7.77, 6.412, 19.023], [4.7, 4.252, 17.854], [9.278, 0.706, 19.08], [3.808, 4.378, 21.437], [3.857, 6.13, 23.391], [3.855, 2.633, 23.399], [10.474, 6.124, 21.924], [5.009, 6.086, 19.776], [2.089, 7.727, 16.77], [7.238, 3.975, 18.508], [10.47, 9.626, 21.928], [7.806, 0.87, 23.028], [4.852, 2.684, 19.806], [6.664, 6.123, 23.447], [5.224, 6.126, 21.919], [10.291, 6.17, 19.819], [1.086, 4.374, 21.639], [10.35, 9.549, 19.757], [2.474, 9.283, 18.8], [2.562, 4.377, 23.026], [5.22, 9.627, 21.926], [6.659, 9.623, 23.454], [3.807, 0.884, 21.444], [4.173, 7.996, 15.709], [6.477, 10.161, 14.31], [3.101, 3.041, 13.666], [5.441, 6.912, 12.504], [3.155, 10.249, 12.154], [3.13, 0.943, 19.25], [4.872, 0.762, 17.755], [1.061, 10.255, 15.669], [2.055, 4.776, 16.778], [2.532, 0.932, 14.422], [7.997, 3.601, 15.279], [6.255, 7.728, 14.202], [7.888, 1.374, 14.767], [9.452, 10.335, 17.198], [2.571, 2.247, 16.274], [4.125, 5.393, 13.647], [3.942, 4.122, 15.664], [10.604, 1.42, 13.54], [8.144, 7.285, 15.259], [5.031, 6.031, 16.159]]}, "notes_on_the_results": {"known_limit": "Where our DFT code holds a lanthanide's 4f shell in the core, it uses pslibrary's PAW files with an added f projector. That projector was set by agreement with VASP, so a repeat in VASP isn't wholly independent. "}, "run_times": ["melt and quench of 2 cells with the learned potential PET-MAD, 64 runs (164 atoms): 3,923 to 6,856 s each on 4 vCPUs (AMD EPYC).", "r²SCAN relaxation in VASP, 127 runs (164 atoms): 1,276 to 7,498 s each on 16 vCPUs (AMD EPYC, Intel Xeon).", "HSE06 single point in VASP, 4 runs (164 atoms): 1,474 to 2,266 s each on 16 vCPUs (AMD EPYC)."]}